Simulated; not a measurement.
{"formula": "Hf2TiIrAu2Al3", "space_group": "Amm2", "property": "Bader charges", "method": {"name": "r²SCAN, with Bader's analysis of the density", "program": "our DFT code", "known_error": "In our tests on over 100 crystals, our DFT code's and VASP's mean charges of an element differed by 0.01 e in the median, and by about 0.3 e at most, in perchlorates, where our DFT code's match a calculation with all the electrons."}, "notes": ["A Bader charge is not an oxidation state: in a salt it's usually smaller, and in an alloy it also counts how the atoms share the space.", "Our own script averages the atoms' charges, and gives any maximum of the density on a bond between two like atoms of a non-metal or metalloid to those atoms.", "Electrons between the atoms, as in an electride, count as an atom's unless the density has a maximum there.", "The values leave out spin–orbit coupling."], "values": {"mean_charges_e": {"Hf": 1.74, "Ti": 1.5, "Ir": -4.27, "Au": -2.98, "Al": 1.75}, "mean_basin_volumes_Å3": {"Hf": 14.1, "Ti": 11.0, "Ir": 34.3, "Au": 30.3, "Al": 7.3}}, "structure": {"cell": {"a": 4.076, "b": 11.442, "c": 6.685}, "sites": [["Hf", "4d", 0, 0.2046, 0], ["Ti", "2a", 0, 0, 0.3908], ["Ir", "2a", 0, 0, 0.7851], ["Au", "4e", 0.5, 0.163, 0.2954], ["Al", "2b", 0.5, 0, 0.0337], ["Al", "4e", 0.5, 0.1209, 0.6714]], "relaxed_in": "r²SCAN", "starting_structure": "a calculated one from the Open Quantum Materials Database"}, "ground_state": {"method": "r²SCAN", "program": "our DFT code", "energy_above_hull_meV_per_atom": 11, "magnetic_order": "none"}, "run_times": {"this_property": ["Our DFT code, r²SCAN single point with Bader charges (9 atoms, 576 k-points): 51 s on 4 vCPUs (AMD EPYC)."]}}